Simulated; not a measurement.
{"formula": "Ba6Si2Sb", "space_group": "Immm", "property": "electric field gradients and quadrupole couplings", "method": {"name": "r²SCAN", "program": "dft", "known_error": "These runs use the DFT code's usual PAW data, as the ground state did."}, "notes": ["The gradients are for atoms at rest. Vzz is the tensor's principal value of largest size. A coupling is the size of eQVzz/h, for the isotope's tabulated quadrupole moment Q (Stone, IAEA, INDC(NDS)-0833, 2021). A site's number counts its element's sites in the structure's order.", "Spin–orbit coupling is left out, which can move the gradients at and beside Sb. In our tests it moved some heavy elements' by next to nothing, and Bi's in Bi₂Se₃ by over half."], "caution": "Some of these results are doubtful; see the notes after them.", "values": {"sites": {"Ba1": {"Vzz_1e21_V_per_m2": 11.1, "asymmetry": 0.02, "isotope": "137Ba", "quadrupole_coupling_size_MHz": 63.1, "highest_NQR_line_MHz": 31.5}, "Ba2": {"Vzz_1e21_V_per_m2": -6.19, "asymmetry": 0.97, "isotope": "137Ba", "quadrupole_coupling_size_MHz": 35.3, "highest_NQR_line_MHz": 20.2}, "Ba3": {"Vzz_1e21_V_per_m2": -13.1, "asymmetry": 0.14, "isotope": "137Ba", "quadrupole_coupling_size_MHz": 74.9, "highest_NQR_line_MHz": 37.6}, "Si1": {"Vzz_1e21_V_per_m2": 3.38, "asymmetry": 0.67}, "Si2": {"Vzz_1e21_V_per_m2": -1.8, "asymmetry": 0.87}, "Sb1": {"Vzz_1e21_V_per_m2": 8.6, "asymmetry": 0.37, "Vzz_axis": "along b", "isotope": "121Sb", "quadrupole_coupling_size_MHz": 113, "highest_NQR_line_MHz": 33.0}, "Sb2": {"Vzz_1e21_V_per_m2": -12.2, "asymmetry": 0.32, "Vzz_axis": "along b", "isotope": "121Sb", "quadrupole_coupling_size_MHz": 160, "highest_NQR_line_MHz": 47.1}}}, "structure": {"cell": {"a": 10.869, "b": 11.484, "c": 11.855}, "sites": [["Ba", "8l", 0, 0.2903, 0.2244], ["Ba", "8m", 0.2021, 0, 0.1788], ["Ba", "8n", 0.2829, 0.3169, 0], ["Si", "4g", 0, 0.1093, 0], ["Si", "4i", 0, 0, 0.3965], ["Sb", "2b", 0, 0.5, 0.5], ["Sb", "2d", 0.5, 0, 0.5]], "relaxed_in": "r²SCAN", "starting_structure": "a calculated one from the Alexandria database"}, "ground_state": {"method": "r²SCAN", "program": "dft", "energy_above_hull_meV_per_atom": 59, "magnetic_order": "ferromagnetic", "kind_of_order_is_decided_in_this_method": false}, "notes_on_the_results": {"notes": ["By Löwdin's projections in the DFT code, Sb1's p orbital along the axis of Vzz holds 1.32 electrons, and the two across it 1.36 each on average; Sb2's p orbital along the axis of Vzz holds 1.35 electrons, and the two across it 1.30 each on average. These counts move charge from anions to cations, so they compare only between sites with like neighbours, and to about 0.03 electron. In our tests an imbalance of under 0.2 electron followed the gradient poorly.", "At Ba1, Ba2, Ba3, Si1 and Si2, a coarser mesh of k-points may change the gradient by up to a quarter, or by 0.04 × 10²¹ V/m² where it is small.", "The gradients are those of the magnetic state, whose order, uneven filling of the orbitals or slight distortion can give a site a gradient or an asymmetry that the structure's symmetry forbids. Where it makes a site's atoms differ, the largest is given. Vzz runs from −6.19 to −4.91 at Ba2. An NQR line leaves out the hyperfine field of that order, which would split it.", "Where the asymmetry is near 1, Vzz's sign and axis say little.", "The remaining notes are on the crystal's structure and ground state.", "The magnetic order is undecided, since a rougher run with opposed spins, which are slight within the atomic spheres, ended near or below parallel spins and wasn't followed up. DFT often gives a metal weak moments that the real one lacks, so this one's may not be real.", "In its magnetic order, a distortion shifts atoms by up to 0.03 Å, which is averaged out in the structure that is given."]}, "run_times": {"this_property": ["r²SCAN single point with electric field gradients (18 atoms, 256 k-points, spin-polarised): 6.5 min on 16 vCPUs (Intel Xeon).", "r²SCAN single point with electric field gradients on a coarser k-mesh as a check (18 atoms, 5×5×5 k-mesh, spin-polarised): 2.9 min on 16 vCPUs (Intel Xeon).", "r²SCAN single point, 2 runs (18 atoms, 5×5×5 k-mesh, spin-polarised): 2.1 to 2.6 min each on 16 vCPUs (AMD EPYC).", "Together these used 3.7 vCPU-hours."]}}